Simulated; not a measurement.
{"formula": "Ba2MnNbS6", "space_group": "Fm-3m", "property": "orbital make-up of the electronic states", "method": {"name": "r²SCAN, with Löwdin's projections of the states", "program": "our DFT code", "known_error": "In our tests on 61 crystals, our DFT code and VASP agreed within 0.05 eV on a centre and 1 point on a share nine times in ten, but another choice of orbitals often changes a share by 10 to 60% of itself, and typically moves a centre by 0.1 eV, or by 0.3 for an early metal's d and 0.7 for a metal's p."}, "notes": ["Our DFT code projects the states on free atoms' orbitals, made orthogonal by Löwdin's method, and our own script averages over energy, so counts and shares are approximate.", "A shell's centre is the mean energy of the middle 80% of its filled states, over all its element's atoms, and its marks are the means around their 10% and 90% points. Its count includes its share of the bonds, so a formally empty shell has one too.", "Energies are from the Fermi level, and states are counted down to −12 eV, or −17 for Ba 5p, Nb 4d and S 3p. A shell may have gaps between its marks, so its centre is a mean and needn't be a level. Weight in a distant band can pull a mark far out, and the centre too.", "Densities of states are of both spins, and are converged to about 5%, except beside narrow peaks and in dips. Those at the Fermi level are averaged over about 0.1 eV, so beside a steep edge they take in its tail.", "The rest of the states lies in shells that aren't named, such as most elements' outer s, or in no orbital, as between the atoms. Most metals' empty p shells aren't projected on, so their neighbours' counts and shares take in part of that weight.", "The empty d shell of Ba is projected on for the shares, and not for the counts.", "The d shell of Ba is wide enough to take in part of the neighbours' states, so its weight at the Fermi level can be too high.", "These states are calculated without spin–orbit coupling, which would split Ba 5p.", "The remaining notes are on the crystal's structure and ground state.", "Without a U, r²SCAN can turn an insulating sulfide or selenide with moments into a metal, as r²SCAN did GaV₄S₈ in our tests, though most such metals had no gap in HSE06 either.", "r²SCAN can give a metal moments that are too large, or that the real one lacks, and can choose the wrong order."], "structure": {"cell": {"a": 9.712}, "sites": [["Ba", "8c", 0.25, 0.25, 0.25], ["Mn", "4a", 0, 0, 0], ["Nb", "4b", 0.5, 0.5, 0.5], ["S", "24e", 0.2495, 0, 0]], "relaxed_in": "r²SCAN", "starting_structure": "a calculated one from the Open Quantum Materials Database"}, "values": {"filled_shells": {"Ba 5p": {"electrons_per_atom": 6.0, "centre_eV": -12.59, "lower_mark_eV": -13.3, "upper_mark_eV": -11.9}, "Mn 3d": {"electrons_per_atom": 5.3, "centre_eV": -3.28, "lower_mark_eV": -4.6, "upper_mark_eV": -1.1}, "Nb 4d": {"electrons_per_atom": 3.9, "centre_eV": null, "lower_mark_eV": null, "upper_mark_eV": -1.8}, "S 3p": {"electrons_per_atom": 4.9, "centre_eV": -2.54, "lower_mark_eV": -4.7, "upper_mark_eV": -0.7}}, "states_at_the_fermi_level_per_eV_per_atom": 0.29, "mean_states_per_eV_per_atom_in_ranges_from_the_fermi_level": {"−1.5 to 0 eV": 0.74, "−0.3 to 0 eV": 0.41, "0 to 0.3 eV": 0.17, "0 to 1.5 eV": 0.31}, "shares_at_the_fermi_level_percent": {"S 3p": 78, "Mn 3d": 12, "Nb 4d": 4, "Ba 5d": 2, "the rest": 4}, "states_at_the_fermi_level_per_eV_per_atom_of_its_element": {"Ba 5d": 0.026, "Mn 3d": 0.37, "Nb 4d": 0.1, "S 3p": 0.38}}, "ground_state": {"method": "r²SCAN", "program": "our DFT code", "energy_above_hull_meV_per_atom": 74, "magnetic_order": "antiferromagnetic"}, "notes_on_the_results": {"notes": ["Part of Nb 4d lies far down, among the s bands, which pull its lower mark down to −10.3 eV, and can pull its centre too, which comes out at −4.12 eV, so neither is given as a value.", "Within 1.5 eV of the Fermi level the density of states, per eV and atom and averaged over about 0.1 eV, is highest (1.14) at −1.05 eV. It stays above half of that from −1.98 to −0.43 eV, which reaches beyond those 1.5 eV. Within 1.5 eV of the Fermi level it is lowest (0.15) at +0.30 eV."]}, "run_times": {"this_property": ["Our DFT code, r²SCAN single point with density of states, 2 runs (20 atoms, 100 k-points, 700-point k-mesh for the density of states, spin-polarised): 40 to 52 s each on 16 vCPUs (AMD EPYC).", "Of these, the runs added for the analysis of the shells (methods run: r²SCAN) used 14 vCPU-minutes.", "Of these, the runs added for the analysis of the Fermi level (methods run: r²SCAN) used 11 vCPU-minutes.", "A calculation may also rest on runs that weren't added for it."]}}